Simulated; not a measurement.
{"formula": "LaZr4N6", "space_group": "Cmcm", "property": "relaxed structure and formation energy", "method": {"name": "r²SCAN", "program": "dft", "known_error": "On compounds other than oxides and halides in our tests, it missed measured formation enthalpies by 0.06 eV per atom and volumes by 1.6% on average. Its competing phases and elements may have used any of our builds. Put on one zero, their energies agreed within 0.13 meV per atom in nine of ten, but about one magnetic run in fifty ended in another state."}, "notes": ["A learned potential took the relaxation's first steps, and DFT finished it. No distortion of lower symmetry was looked for, except any that an order of spins or orbitals brings, so the crystal may be unstable against one.", "The hull is built from a list of measured and predicted phases of these elements, in the same method. Most of those were relaxed by a learned potential and then loosely by DFT, which in a few left the potential's cell as it was.", "In our tests the cohesive energies of 22 transition metals missed by 0.4 eV per atom on average, and a compound carries its elements' errors in proportion.", "The states at the Fermi level are averaged over about 0.1 eV.", "A label such as Zr1 counts that element's sites, in the structure's order.", "The formation energy is relative to double hcp La, ω-Zr (lower in r²SCAN than its usual form) and N₂ molecules.", "Our list of phases has no other structure of this formula, so none was compared."], "structure": {"cell": {"a": 3.254, "b": 10.797, "c": 16.612}, "sites": [["La", "4c", 0, 0.1519, 0.25], ["Zr", "8f", 0, 0.1046, 0.6351], ["Zr", "8f", 0, 0.3693, 0.5469], ["N", "4a", 0, 0, 0], ["N", "4c", 0, 0.8222, 0.25], ["N", "8f", 0, 0.2704, 0.082], ["N", "8f", 0, 0.4672, 0.6539]], "relaxed_in": "r²SCAN", "before_relaxation": {"source": "a calculated one from the Alexandria database", "space_group": "Cmcm", "cell": {"a": 3.273, "b": 10.864, "c": 16.685}, "sites": [["La", "4c", 0, 0.1522, 0.25], ["Zr", "8f", 0, 0.1047, 0.6349], ["Zr", "8f", 0, 0.3689, 0.5473], ["N", "4a", 0, 0, 0], ["N", "4c", 0, 0.8207, 0.25], ["N", "8f", 0, 0.27, 0.0824], ["N", "8f", 0, 0.4664, 0.6552]]}}, "values": {"formation_energy_eV_per_atom": -1.876, "energy_above_hull_meV_per_atom": 0, "cohesive_energy_eV_per_atom": 6.91, "band_gap_eV": 0.0, "states_at_fermi_level_per_eV_per_atom": 0.11, "unenhanced_sommerfeld_coefficient_mJ_per_K2_per_mol_of_atoms": 0.26, "density_g_per_cm3": 6.69, "volume_Å3_per_atom": 13.26, "magnetic_order": "none", "dimensions_of_bonding": 3, "is_polar": false, "nearest_neighbours_Å": {"Zr–N": 2.07, "La–N": 2.46}, "neighbours": {"La": "8 N (2 at 2.46, 4 at 2.62 and 2 at 3.07 Å), 2 La at 3.25 Å and 10 Zr (2 at 3.36, 4 at 3.63 and 4 at 3.75 Å) [1 more N at 3.56 Å]", "Zr1": "6 N at 2.07 to 2.51 Å, 7 Zr at 3.21 to 3.44 Å and 3 La (1 at 3.36 and 2 at 3.63 Å) [ZrN₆ octahedron, uneven bonds, angles 80 to 97°]", "Zr2": "6 N (1 at 2.07, 4 at 2.29 and 1 at 2.39 Å), 10 Zr at 3.21 to 3.44 Å and 2 La at 3.75 Å [ZrN₆ octahedron, uneven bonds, angles 86 to 97°]", "N1": "6 Zr (4 at 2.29 and 2 at 2.51 Å)", "N2": "2 Zr at 2.07 Å (135° apart) and 2 La at 2.46 Å", "N3": "5 Zr (4 at 2.29 and 1 at 2.39 Å) and 1 La at 3.07 Å", "N4": "3 Zr (1 at 2.07 and 2 at 2.22 Å) and 2 La at 2.62 Å"}, "lowest_mixture_of_other_formulas": [{"formula": "Zr3N4", "space_group": "Pnma", "share_of_atoms": 0.636, "formation_energy_eV_per_atom": -1.806, "structure_is_from": "the Materials Project"}, {"formula": "LaZrN2", "space_group": "R-3m", "share_of_atoms": 0.364, "formation_energy_eV_per_atom": -1.759, "structure_is_from": "Alexandria"}], "energy_above_that_mixture_meV_per_atom": -87}, "notes_on_the_results": {"notes": ["Through its 8 N, La shares faces with 2 La, edges with 10 Zr, and corners with 6 Zr. Through its 6 N, Zr1 shares edges with 3 La and 7 Zr, and corners with 2 La and 4 Zr (Zr–N–Zr 135 to 180°). Through its 6 N, Zr2 shares edges with 2 La and 10 Zr, and corners with 1 La and 4 Zr (Zr–N–Zr 172 to 180°).", "The relaxed crystal is itself among the listed phases, one from Alexandria.", "No lower state came from starting with parallel spins."]}, "run_times": {"relaxation_and_ground_state": ["The learned potential PET-MAD, first guess at the structure, which DFT may not use (22 atoms): 9 s on 4 vCPUs (AMD EPYC).", "r²SCAN single point (22 atoms, 40 k-points, spin-polarised): 25 s on 4 vCPUs (AMD EPYC).", "r²SCAN single point, 4 runs (22 atoms): from 10 s (225 k-points, light settings) to 16 s (300 k-points) on 16 vCPUs (AMD EPYC), summing to 53 s.", "r²SCAN relaxation, 2 runs (22 atoms): 18 s (160 k-points, 5 steps) and 25 s (300 k-points, 4 steps) on 16 vCPUs (AMD EPYC).", "r²SCAN single point with band energies (22 atoms, 160 k-points, bands at 164 k-points): 27 s on 16 vCPUs (AMD EPYC).", "Together these used 35 vCPU-minutes."]}}